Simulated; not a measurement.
{"formula": "FeSO3", "space_group": "Pnma", "property": "electric field gradients and quadrupole couplings", "method": {"name": "r²SCAN+U (U = 2.5 eV on Fe)", "program": "dft", "known_error": "In our tests on 74 crystals, none a known magnet or with a U, 83 quadrupole couplings lay typically 10% from the measured ones, but small ones can be far off, and in four salts with nearly degenerate d orbitals Fe's Mössbauer splittings were mostly 1.6 to 3 times too large."}, "notes": ["The gradients are for atoms at rest. Vzz is the tensor's principal value of largest size. A coupling is the size of eQVzz/h, for the isotope's tabulated quadrupole moment Q (Stone, IAEA, INDC(NDS)-0833, 2021). A site's number counts its element's sites in the structure's order.", "The gradients are those of the magnetic state, whose order, uneven filling of the orbitals or slight distortion can give a site a gradient or an asymmetry that the structure's symmetry forbids. Where it makes a site's atoms differ, the largest is given. An NQR line leaves out the hyperfine field of that order, which would split it.", "The remaining notes are on the crystal's structure and ground state.", "In our tests on oxides, the gap in r²SCAN with a U missed measured ones by 0.5 eV on average, and was about as often too wide as too narrow.", "r²SCAN+U can choose the wrong magnetic order, or give one to a crystal that really has none."], "caution": "The crystal's structure or ground state is in some doubt; see the notes after the results.", "structure": {"cell": {"a": 6.104, "b": 7.612, "c": 4.868}, "sites": [["Fe", "4a", 0, 0, 0], ["S", "4c", 0.0568, 0.25, 0.4815], ["O", "4c", 0.0813, 0.25, 0.7983], ["O", "8d", 0.1897, 0.0883, 0.3837]], "relaxed_in": "r²SCAN+U (U = 2.5 eV on Fe)", "starting_structure": "a calculated one from the Open Quantum Materials Database"}, "values": {"sites": {"Fe": {"Vzz_1e21_V_per_m2": 16.1, "asymmetry": 0.47}, "S": {"Vzz_1e21_V_per_m2": -22.7, "asymmetry": 0.07, "isotope": "33S", "quadrupole_coupling_size_MHz": 38.0, "highest_NQR_line_MHz": 19.0}, "O1": {"Vzz_1e21_V_per_m2": 12.6, "asymmetry": 0.51, "Vzz_axis": "along c (towards a neighbouring S)", "isotope": "17O", "quadrupole_coupling_size_MHz": 7.77, "highest_NQR_line_MHz": 2.23}, "O2": {"Vzz_1e21_V_per_m2": 12.4, "asymmetry": 0.47, "Vzz_axis": "towards a neighbouring S", "isotope": "17O", "quadrupole_coupling_size_MHz": 7.68, "highest_NQR_line_MHz": 2.22}}}, "ground_state": {"method": "r²SCAN+U", "program": "dft", "energy_above_hull_meV_per_atom": 105, "magnetic_order": "antiferromagnetic"}, "notes_on_the_results": {"notes": ["By Löwdin's projections, O1's p orbital along the axis of Vzz holds 1.45 electrons, and the two across it 1.80 each on average; O2's p orbital along the axis of Vzz holds 1.45 electrons, and the two across it 1.80 each on average. These counts move charge from anions to cations, so they compare only between sites with like neighbours, and to about 0.03 electron. In our tests such counts followed large changes of a gradient, but not always those of about 10%.", "The remaining notes are on the crystal's structure and ground state.", "Another structure of this formula, a measured one (COD 2106264) in space group R-3, lies 20 meV per atom below the crystal.", "The electrons with a U may settle in several states, and this is the lowest that a search found in this cell."]}, "run_times": {"this_property": ["r²SCAN+U single point with electric field gradients (20 atoms, 160 k-points, spin-polarised): 32 s on 16 vCPUs (AMD EPYC).", "r²SCAN+U single point (20 atoms, 160 k-points, spin-polarised): 33 s on 16 vCPUs (AMD EPYC).", "Together these used 17 vCPU-minutes."]}}